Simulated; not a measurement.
{"formula": "GaRhO3", "space_group": "R-3", "property": "surface energy and band edges", "of": {"face": "(0 0 0 1)", "termination": "Ga, with 3 O at 0.76 Å beneath it as cut"}, "method": {"name": "r²SCAN on a slab, with HSE06 for the band edges that are marked so", "program": "dft", "known_error": "In our tests on ten faces, ionisation energies were on average 0.4 eV off in HSE06 and 0.8 in r²SCAN, and up to 1.1 and 1.7 too low (MgO), and seven faces' affinities 0.3 and 0.4 eV off on average, and up to 0.9 and 1.2; the surface energy is untested."}, "notes": ["The band edges are the crystal's own, and leave out the face's states in the gap.", "The cut breaks 26.8 Ga–O (2.10 Å) bonds per nm², for the two new faces together.", "The slab is bare and stoichiometric. A learned potential (PET-OMat) chose its cut and starting positions, from which r²SCAN relaxed it, with its middle held. A reconstruction may have been missed.", "The remaining notes are on the crystal's structure and ground state.", "In our tests on compounds of Rh, Ir, Pd, Pt or Au with oxygen or a halogen, the gap in r²SCAN was typically 30 to 50% narrower than HSE06's, which may itself be too wide."], "structure": {"cell": {"a": 5.081, "c": 13.67}, "sites": [["Ga", "6c", 0, 0, 0.1418], ["Rh", "6c", 0, 0, 0.345], ["O", "18f", 0.0027, 0.3031, 0.7531]], "relaxed_in": "r²SCAN", "starting_structure": "a calculated one from the Alexandria database", "slab": {"atoms": 50, "thickness_A": 22.8, "surface_cell": {"a": 5.08, "b": 5.08, "gamma": 120.0}}}, "values": {"surface_energy_J_per_m2": 1.09, "ionisation_energy_eV": 5.69, "electron_affinity_eV": 3.91, "ionisation_energy_hse06_eV": 6.8, "electron_affinity_hse06_eV": 3.45, "gap_at_face_eV": 1.39, "filled_surface_states_above_valence_top_eV": 0.38, "tensile_surface_stress_averaged_over_directions_N_per_m": -1.9, "outer_atoms_move_out_from_slab_middle_A": {"Ga": -0.72}}, "ground_state": {"method": "r²SCAN", "program": "dft", "energy_above_hull_meV_per_atom": 70, "magnetic_order": "none"}, "notes_on_the_results": {"notes": ["The remaining notes are on the crystal's structure and ground state.", "The crystal lies 70 meV per atom above another structure of this formula, one from our own calculations in space group P6_3/mmc."]}, "run_times": {"this_property": ["The learned potential PET-OMat, first guess at the structure, which DFT may not use (10 atoms): 8 s on 4 vCPUs (Intel Xeon).", "The learned potential PET-OMat, screening and relaxations of candidate slabs, 3 runs (at most 128 atoms): from 45 s (1 face) to 5.5 min (14 faces) on 16 vCPUs, summing to 7.5 min.", "r²SCAN relaxation in a fixed cell, 6 runs (cell with vacuum): from 9 s (30 atoms, 16 k-points, 4 steps) to 26 s (40 atoms, 12 k-points, 8 steps) on 16 vCPUs (AMD EPYC), summing to 99 s.", "r²SCAN single point, 6 runs: from 7 s (10 atoms, 112 k-points) to 37 s (30 atoms, 16 k-points, cell with vacuum) on 4 vCPUs (Intel Xeon), summing to 93 s.", "r²SCAN single point, 6 runs (cell with vacuum): from 8 s (50 atoms, 16 k-points) to 26 s (40 atoms, 24 k-points) on 16 vCPUs, summing to 97 s.", "r²SCAN single point with band energies, 3 runs (cell with vacuum): from 16 s (50 atoms, 16 k-points, bands at 14 k-points) to 63 s (60 atoms, 24 k-points, bands at 29 k-points) on 16 vCPUs, summing to 2.0 min.", "r²SCAN single point with band energies, 2 runs (10 atoms, bands at 1 k-point): 5 s (98 k-points) and 5 s (4×4×4 k-mesh) on 4 vCPUs (Intel Xeon).", "HSE06 single point with band energies (10 atoms, 98 k-points, bands at 4 k-points): 10 s on 16 vCPUs (AMD EPYC).", "HSE06 single point, 3 runs (cell with vacuum): from 23 s (30 atoms, 9 k-points) to 1.7 min (40 atoms, 12 k-points) on 16 vCPUs, summing to 2.5 min.", "Together these used 4.2 vCPU-hours.", "These runs were for 3 cuts of its faces together."]}}